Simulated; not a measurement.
{"material": "amorphous Hf₈₈Ti₁₂ oxide", "nominal_atomic_percent": {"Hf": 29.33, "O": 66.67, "Ti": 4.0}, "how_its_cells_were_made": "The learned potential PET-MAD-S 1.6 cooled 6 melts of about 99 atoms (starting temperature 4100 to 4400 K) at 90 to 97 K/ps, with its pressure corrected to DFT's, to 45% of their starting temperature, and then to 300 K in a few ps. VASP, in r²SCAN+rVV10 without spin, then relaxed each glass's atoms and volume at 0 K. Springs kept the hot anions from pairing. So fast a quench leaves more disorder than a real glass has, and the composition may really crystallise or unmix.", "cell": "Number 4 of 6. One cell's values scatter about the glass's.", "atoms_in_the_cell": {"Hf": 29, "O": 66, "Ti": 4}, "structure": {"method": "A learned potential's quench, last relaxed in r²SCAN+rVV10 by our DFT code.", "cubic_cell_side_angstrom": 10.564, "positions_angstrom": {"Hf": [[0.13, 0.5, 4.12], [3.56, 1.15, 2.87], [7.0, 5.19, 8.4], [5.94, 3.61, 3.51], [8.71, 3.53, 0.72], [9.11, 8.77, 6.14], [10.29, 4.81, 8.68], [9.39, 0.29, 0.45], [2.57, 5.65, 9.98], [1.27, 8.78, 2.03], [3.33, 5.52, 3.09], [7.47, 1.73, 8.58], [1.27, 3.21, 1.69], [4.02, 5.64, 6.42], [8.62, 2.85, 5.05], [1.63, 7.66, 5.17], [6.27, 6.29, 1.32], [4.4, 2.44, 7.95], [0.69, 8.47, 9.17], [4.77, 8.05, 9.54], [0.01, 1.36, 7.44], [6.18, 0.45, 0.9], [2.82, 0.12, 10.53], [5.38, 0.77, 5.33], [9.91, 6.35, 1.22], [3.0, 10.04, 7.45], [4.44, 8.77, 3.56], [6.04, 7.99, 6.44], [1.51, 3.73, 5.56]], "O": [[9.4, 0.94, 9.03], [10.31, 7.59, 2.76], [10.19, 10.06, 2.24], [10.28, 2.12, 0.89], [8.9, 5.67, 10.19], [0.84, 4.22, 10.2], [6.65, 7.32, 8.45], [7.51, 9.3, 7.21], [6.15, 3.56, 7.79], [1.16, 9.29, 4.1], [6.02, 1.18, 7.23], [2.9, 1.97, 0.96], [3.3, 1.05, 8.88], [0.94, 9.97, 0.22], [6.13, 4.9, 10.25], [10.13, 4.36, 5.18], [5.36, 2.18, 1.8], [9.37, 8.71, 10.41], [0.57, 3.39, 7.53], [2.37, 4.97, 1.38], [10.12, 4.53, 1.95], [3.7, 1.14, 6.51], [8.08, 7.01, 2.03], [2.78, 8.88, 9.35], [3.68, 3.87, 9.64], [5.32, 10.4, 2.64], [6.5, 7.92, 0.14], [7.31, 4.24, 1.96], [1.53, 1.42, 2.96], [10.28, 7.11, 5.52], [9.37, 1.88, 3.58], [5.91, 9.38, 4.95], [1.12, 10.48, 8.27], [0.95, 1.82, 5.53], [3.79, 6.36, 8.35], [8.66, 2.09, 6.88], [3.26, 3.79, 6.79], [4.74, 9.95, 10.52], [4.43, 2.29, 4.22], [2.07, 3.87, 3.56], [7.82, 1.73, 0.49], [8.72, 9.53, 4.24], [4.05, 6.76, 0.33], [7.81, 10.0, 1.62], [4.68, 4.86, 4.49], [1.0, 6.37, 8.67], [1.08, 7.3, 0.47], [7.26, 10.32, 9.6], [5.96, 5.89, 6.69], [9.57, 8.23, 8.06], [10.09, 10.5, 6.08], [3.56, 10.37, 4.49], [5.65, 2.07, 9.81], [3.01, 9.79, 1.93], [2.21, 5.71, 5.31], [8.74, 5.41, 7.28], [8.44, 3.54, 9.19], [7.6, 4.57, 4.65], [1.77, 8.51, 6.89], [7.76, 7.31, 5.42], [5.24, 7.07, 2.82], [4.09, 7.56, 5.45], [4.83, 4.63, 1.94], [6.84, 2.04, 4.56], [2.6, 7.45, 3.19], [4.74, 9.05, 7.67]], "Ti": [[4.97, 3.48, 0.32], [8.83, 5.78, 5.47], [7.89, 8.66, 9.13], [8.72, 8.79, 2.67]]}}, "density": {"method": "The volume that VASP's r²SCAN+rVV10 gave after the learned potential's quench.", "known_error": "It was 4% from the measured density (root mean square) in 45 oxide glasses and dense films.", "g_per_cm3": 9.05}, "thermal_conductivity": {"method": "Calculated by the harmonic theory of Allen and Feldman, in r²SCAN+rVV10 without spin, by our plane-wave PAW DFT code. That relaxed the cell's atoms again at its volume, to 0.003 eV/Å, and found its force constants by perturbation theory, at 500 eV and Γ. They were interpolated to 4×4×4 wavevectors, with the long-ranged forces of the Born charges. A mode's diffusivity sums its couplings to the others by the heat flux, and we gave that sum's delta function a Gaussian's standard deviation of 1.2 meV, which is four spacings of the lower half of the modes. The modes have Bose–Einstein statistics, and the structure is frozen at every temperature. Anharmonicity, the long free paths of sound waves, any electrons' heat and a film's interfaces are left out.", "known_error": "It usually reads low, and it failed its check on films. For about 55 bulk oxide glasses at room temperature, it gave a median 0.8 of the measured value, and 0.65 to 1.1 for eight in ten. About a quarter of those were measured as diffusivities, which we multiplied by our own heat capacities. For 19 oxide and nitride films the median was 0.8 too, but that range was 0.5 to 1.6, and it predicted the changes between one laboratory's films no better than assuming none. In–Zn and In–Ga–Zn oxides read 0.45 to 0.75, and no oxide of Hf or Zr could be checked. Other temperatures are nearly unchecked, and the cold values can be much lower still, as Si₃N₄'s was at 100 K.", "at_300_k_w_per_m_k": 0.883, "along_x_y_and_z_at_300_k_w_per_m_k": [0.874, 0.909, 0.865], "by_temperature_w_per_m_k": {"100 K": 0.412, "150 K": 0.58, "200 K": 0.713, "250 K": 0.811, "300 K": 0.883, "400 K": 0.973, "500 K": 1.02, "600 K": 1.05}}, "dielectric_response": {"method": "Perturbation theory in r²SCAN+rVV10 by our DFT code, on a shifted 2×2×2 mesh, with the ions' part from the harmonic modes at Γ. One soft mode can dominate that part in a cell.", "known_error": "These weren't themselves checked against measurements. In 356 oxide cells both constants were a median 2% above those of a method in VASP, whose static constant erred by about 25% against measured oxides. That one was 1.6 to 1.8 times too high for five of nine films with much La or Zr, and only 0.4 to 0.6 of the four highest measured constants, those of Nb₂O₅, SrTa₂O₆, LaLuO₃ and a bismuth borate.", "electronic_dielectric_constant": 4.62, "static_dielectric_constant": 21.4, "mean_born_charges_e": {"Hf": 5.08, "O": -2.52, "Ti": 4.77}}, "run_times": ["r²SCAN+rVV10 relaxation, perturbation theory with a field and Allen–Feldman sums in our DFT code (99 atoms): 765 s on 16 vCPUs (AMD EPYC)."]}